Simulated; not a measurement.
{"formula": "C10H16BrCuN4S2", "space_group": "C2/c", "property": "Bader charges", "method": {"name": "r²SCAN+rVV10, with Bader's analysis of the density", "program": "our DFT code", "known_error": "In our tests on over 100 crystals, our DFT code's and VASP's mean charges of an element differed by 0.01 e in the median, and by about 0.3 e at most, in perchlorates, where our DFT code's match a calculation with all the electrons."}, "notes": ["Sites are numbered by element in the order of the structure's list, and are given only where an element's atoms differ by 0.05 e or more.", "A Bader charge is not an oxidation state: in a salt it's usually smaller, and in an alloy it also counts how the atoms share the space.", "Our own script averages the atoms' charges, and gives any maximum of the density on a bond between two like atoms of a non-metal or metalloid to those atoms.", "The remaining notes are on the crystal's structure and ground state.", "r²SCAN binds monovalent Cu in halides too weakly against divalent Cu and the metal, by 0.3 to 0.5 eV for each Cu atom in our tests against measurement. So it makes the real CuCl, CuBr and CuI unstable, and halides with less Cu too stable.", "r²SCAN+rVV10 puts Cu's and Ag's filled d levels too high, so such a compound's gap is typically 0.6 to 1.1 eV too narrow, and can close."], "structure": {"cell": {"a": 10.157, "b": 9.553, "c": 15.527, "beta": 101.83}, "sites": [["N", "8f", 0.0696, 0.1869, 0.0023], ["N", "8f", 0.2282, 0.1425, 0.1152], ["H", "8f", 0.0248, 0.3611, 0.5662], ["H", "8f", 0.0674, 0.1934, 0.6159], ["H", "8f", 0.1052, 0.4263, 0.7962], ["H", "8f", 0.1182, 0.0299, 0.9147], ["H", "8f", 0.1323, 0.2465, 0.5229], ["H", "8f", 0.1422, 0.2435, 0.788], ["H", "8f", 0.178, 0.4723, 0.4392], ["H", "8f", 0.2414, 0.3736, 0.7481], ["Cu", "4e", 0, 0.2583, 0.25], ["C", "8f", 0.0457, 0.2515, 0.5543], ["C", "8f", 0.1219, 0.2277, 0.086], ["C", "8f", 0.143, 0.0765, 0.9794], ["C", "8f", 0.1844, 0.3488, 0.7985], ["C", "8f", 0.242, 0.0487, 0.0503], ["S", "8f", 0.0677, 0.3629, 0.1416], ["Br", "4e", 0, 1.0079, 0.25]], "relaxed_in": "r²SCAN+rVV10", "starting_structure": "a measured one from the Crystallography Open Database"}, "values": {"mean_charges_e": {"N": -1.32, "H": 0.09, "Cu": 0.46, "C": 0.43, "S": -0.13, "Br": -0.68}, "charges_of_unlike_sites_e": {"H1": 0.07, "H2": 0.08, "H3": 0.05, "H4": 0.16, "H5": 0.05, "H6": 0.08, "H7": 0.14, "H8": 0.09, "C1": 0.33, "C2": 0.76, "C3": 0.38, "C4": 0.31, "C5": 0.38}, "mean_basin_volumes_Å3": {"N": 10.8, "H": 6.3, "Cu": 18.6, "C": 9.5, "S": 29.4, "Br": 38.6}}, "ground_state": {"method": "r²SCAN+rVV10", "program": "our DFT code", "energy_above_hull_meV_per_atom": 185, "magnetic_order": "none"}, "notes_on_the_results": {"notes": ["The basins leave out 3% of the cell, where the density is under 0.001 electrons per bohr³."]}, "run_times": {"this_property": ["Our DFT code, r²SCAN+rVV10 single point with Bader charges (68 atoms, 48 k-points): 45 s on 16 vCPUs (Intel Xeon)."]}}